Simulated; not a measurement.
{"formula": "Sc4C2BiP", "space_group": "P-6m2", "property": "Bader charges", "method": {"name": "r²SCAN, with Bader's analysis of the density", "program": "our DFT code", "known_error": "In our tests on over 100 crystals, our DFT code's and VASP's mean charges of an element differed by 0.01 e in the median, and by about 0.3 e at most, in perchlorates, where our DFT code's match a calculation with all the electrons."}, "notes": ["Sites are numbered by element in the order of the structure's list, and are given only where an element's atoms differ by 0.05 e or more.", "A Bader charge is not an oxidation state: in a salt it's usually smaller, and in an alloy it also counts how the atoms share the space.", "Our own script averages the atoms' charges, and gives any maximum of the density on a bond between two like atoms of a non-metal or metalloid to those atoms.", "Electrons between the atoms, as in an electride, count as an atom's unless the density has a maximum there.", "The values leave out spin–orbit coupling."], "structure": {"cell": {"a": 3.444, "c": 13.557}, "sites": [["Sc", "2g", 0, 0, 0.3689], ["Sc", "2h", "1/3", "2/3", 0.1898], ["C", "2i", "2/3", "1/3", 0.2697], ["Bi", "1a", 0, 0, 0], ["P", "1d", "1/3", "2/3", 0.5]], "relaxed_in": "r²SCAN", "starting_structure": "a calculated one from the Open Quantum Materials Database"}, "values": {"mean_charges_e": {"Sc": 1.7, "C": -2.2, "Bi": -0.87, "P": -1.52}, "charges_of_unlike_sites_e": {"Sc1": 1.73, "Sc2": 1.66}, "mean_basin_volumes_Å3": {"Sc": 10.5, "C": 18.8, "Bi": 34.8, "P": 25.1}}, "ground_state": {"method": "r²SCAN", "program": "our DFT code", "energy_above_hull_meV_per_atom": 50, "magnetic_order": "none"}, "run_times": {"this_property": ["Our DFT code, r²SCAN single point with Bader charges (8 atoms, 784 k-points): 18 s on 4 vCPUs (AMD EPYC)."]}}